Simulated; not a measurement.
{"material": "amorphous SiO₂/largely crystalline HfO₂ with an oxide layer of 50% Sn and 50% W, at 10.9×10¹⁴ cations/cm²", "family": "thinner and thicker dipole layers between amorphous silica and largely crystalline hafnia", "design": {"dopant": "W", "codopant": "Sn", "share": 50, "cations": 12}, "added_cations_1e14_per_cm2": {"Sn": 5.44, "W": 5.44}, "method": "Learned potentials made this structure. NEP89 quenched the two films, and PET-MAD relaxed them, and then, with every mass set to 25 u, melted the middle of the stack at 5000 K, held it at 3200 K for 4.5 ps, cooled it to 1400 K in 9 ps and then to 100 K, and relaxed it. r²SCAN at 500 eV (PAW, Γ point, dipole correction) then relaxed it for up to 12 steps, towards 0.12 eV/Å. Atoms tagged 0 stayed where the potentials put them, and those tagged 2 moved as one body. The undoped stacks' and crystalline oxides' values were calculated beforehand in the DFT code, with the same PAW files. A threshold shift is the vacuum step of a blank, which is the same stack with a layer of HfO₂, less this stack's. The blank's layer has as many cations as this one. What HSE06 adds to the blank is taken from a blank with eight. No cell was tested for whether bonds still join the silica to the hafnia.", "check_against_measurements": "At this dose the method failed its check. With La, Al and Y, mean shifts from the blank were 0.37 V off, where predicting no shift gives 0.29, though the three came out in the measured order. From the stack with no layer, which wasn't the check's zero, they were 0.20 V off. The measured values were interpolated or scaled from other doses, and the other elements and quantities are unchecked at this one. No measured shift was compared for Sn. No measured shift was compared for W.", "limits": "There is no silicon channel, gate metal or fixed charge, and the layer was put at the interface by hand. The potentials have no explicit long-range electrostatics. PET-MAD's energies favour large dipoles more than r²SCAN's do, so it probably exaggerates differences between layers. The slab's free faces can set its gap. The melt's height is fixed by an assumed volume for each oxide, which the added thickness mostly repeats.", "note": "This is one small glass. Its step scatters from glass to glass by 0.6 to 1.2 V, depending on the layer, so only the mean of many is a prediction. A state's shares are as the DFT code divides it among the atoms, and another division would give other shares.", "zero_of_the_shifts": "The blank only adds HfO₂ to HfO₂, which should shift nothing, yet its vacuum step lies 0.41 ± 0.05 V from that of the stack with no layer, for an unknown cause. So the zero of these shifts is unsure by about that much, and those from the blank were mostly more negative than the measured ones.", "threshold_shift_of_all_cells_V": {"mean": -0.424, "standard_error": 0.084, "cells": 115, "mean_from_the_stack_with_no_layer": -0.031}, "r2SCAN": {"vacuum_step_hafnia_less_silica_eV": -1.986, "slab_gap_eV": 2.973, "highest_filled_state_shares": {"O": 0.97, "Si": 0.03, "Hf": 0.0, "Sn": 0.0, "W": 0.0}, "lowest_empty_state_shares": {"O": 0.39, "Si": 0.0, "Hf": 0.03, "Sn": 0.0, "W": 0.57}, "threshold_shift_V": 0.902, "largest_force_left_eV_per_angstrom": 0.386, "dopants": {"Sn": {"effective_coordination_number": 4.66, "oxygen_bond_angstrom": 1.992, "share_of_its_oxygens_on_Si": 0.35, "share_of_its_oxygens_on_Hf": 0.27}, "W": {"effective_coordination_number": 4.25, "oxygen_bond_angstrom": 1.818, "share_of_its_oxygens_on_Si": 0.12, "share_of_its_oxygens_on_Hf": 0.32}}, "Si_O_Si_bridges": 41, "oxygens_on_one_Si": 14, "O_O_bonds": 0}, "structure_from_the_learned_potentials": {"cell_angstrom": [10.5, 10.5, 32.0], "elements": "O O O Si O O Si O O Si Si Si O O Si Si O Si O Si O Si Si Si O O Si O Si O O O Si Si O O Si O O Si O O Si O O O O O O O O O O Si O Si Si O O Si O O O O O O O O Si O O O O O O O Hf Hf Hf Hf Hf Hf O Hf O Hf O O O O Hf O Hf O O O Hf O O Hf O O O O O O Hf Hf O O O O Hf Hf O O O O O O O O O O Hf O O O O O Hf Hf Hf Hf O Hf O Hf O O O O O Hf Sn W O O W O O O O O W W O O O O O O O O Sn O O O O O O Sn O O O W O W Sn O O Sn O Sn O O", "tags": "100100001000001110111101111100100010100001000010111100110001100001110101211222212111111212221122221122111111212121212111212221212211222212121221111111111111111111111111111111111111111111", "positions_angstrom": [[5.466, 7.962, 12.112], [1.394, 6.51, 7.563], [8.62, 4.161, 5.306], [10.184, 6.913, 11.222], [8.257, 10.079, 8.846], [5.277, 7.773, 5.778], [3.845, 8.242, 6.346], [9.301, 0.424, 6.744], [6.915, 10.14, 11.06], [4.896, 7.31, 9.056], [1.675, 0.043, 8.932], [8.517, 4.153, 8.434], [9.757, 8.275, 7.477], [2.667, 0.768, 7.894], [7.642, 0.657, 9.99], [3.916, 1.826, 19.138], [4.695, 2.016, 14.794], [6.628, 7.547, 6.632], [4.41, 6.287, 10.163], [5.523, 9.331, 11.201], [4.104, 2.168, 10.113], [9.423, 1.53, 12.344], [4.367, 3.67, 6.349], [3.266, 2.302, 14.122], [8.862, 1.308, 10.84], [8.567, 6.803, 11.335], [7.861, 5.335, 11.37], [1.036, 5.939, 14.451], [2.022, 5.938, 6.181], [6.277, 7.185, 8.198], [4.465, 10.433, 11.723], [3.202, 4.806, 6.214], [3.911, 0.792, 6.884], [8.727, 9.536, 7.395], [6.623, 1.926, 9.581], [3.847, 7.892, 7.95], [10.134, 9.25, 13.177], [3.892, 2.138, 5.926], [4.679, 3.568, 7.938], [0.535, 7.675, 8.284], [0.061, 2.708, 6.475], [6.28, 5.467, 11.617], [7.195, 4.681, 5.976], [7.486, 8.92, 6.564], [1.434, 8.998, 8.528], [0.747, 5.16, 5.464], [10.413, 0.259, 12.691], [3.81, 9.864, 6.103], [0.083, 7.092, 9.688], [9.306, 7.113, 15.053], [0.731, 9.122, 14.46], [3.119, 1.924, 12.544], [7.202, 4.192, 7.514], [10.064, 4.243, 6.126], [8.396, 4.512, 12.622], [5.015, 6.437, 11.704], [5.148, 2.332, 8.866], [7.341, 6.294, 5.915], [0.371, 0.977, 8.73], [3.474, 1.1, 11.188], [2.248, 0.314, 10.435], [2.702, 7.331, 5.591], [9.688, 4.899, 7.577], [8.979, 2.593, 8.55], [5.714, 4.137, 5.498], [2.799, 3.818, 14.402], [3.863, 5.9, 12.653], [8.192, 4.706, 9.896], [9.943, 1.676, 7.599], [5.118, 8.767, 9.768], [5.21, 1.019, 7.88], [8.61, 9.158, 13.683], [9.97, 0.872, 26.694], [10.372, 3.298, 18.788], [9.752, 1.793, 22.475], [1.22, 3.266, 24.678], [2.973, 4.683, 25.159], [1.22, 2.02, 26.266], [8.226, 7.265, 26.269], [9.988, 5.678, 21.319], [6.472, 4.684, 25.159], [8.09, 3.006, 22.521], [8.255, 9.765, 21.21], [8.242, 8.227, 22.58], [7.501, 2.035, 20.665], [2.895, 0.424, 21.43], [10.027, 7.105, 22.822], [8.232, 8.514, 24.687], [1.239, 1.584, 21.035], [1.222, 5.793, 24.879], [9.973, 9.929, 25.172], [1.224, 8.515, 24.686], [1.157, 2.958, 22.552], [1.334, 9.608, 21.152], [9.976, 8.561, 26.648], [2.972, 8.563, 26.642], [8.222, 2.018, 26.264], [2.97, 3.316, 26.634], [2.653, 2.891, 18.915], [6.342, 5.861, 21.063], [9.971, 3.314, 26.639], [4.721, 0.545, 24.875], [10.055, 9.618, 23.016], [9.421, 1.001, 19.361], [6.457, 7.146, 22.778], [4.992, 7.341, 20.633], [4.796, 8.293, 22.593], [4.661, 8.989, 19.068], [4.724, 5.797, 24.871], [6.658, 5.254, 19.246], [6.469, 3.314, 26.63], [2.862, 4.396, 23.023], [2.97, 9.931, 25.168], [6.482, 0.3, 21.198], [2.977, 6.12, 26.687], [0.11, 5.749, 19.219], [8.224, 0.541, 24.88], [9.957, 4.367, 22.986], [3.006, 1.901, 22.833], [10.33, 8.662, 19.326], [2.971, 0.875, 26.69], [6.202, 10.153, 19.348], [1.219, 0.543, 24.881], [4.719, 3.271, 24.676], [6.471, 9.932, 25.168], [3.333, 0.32, 19.276], [6.473, 6.121, 26.686], [2.632, 8.264, 19.005], [8.227, 3.266, 24.678], [8.224, 5.794, 24.875], [10.129, 0.217, 21.176], [4.696, 3.1, 22.537], [4.72, 2.021, 26.26], [4.725, 7.267, 26.266], [9.972, 6.119, 26.692], [9.973, 4.68, 25.164], [6.472, 9.644, 23.007], [1.223, 7.266, 26.27], [5.487, 7.468, 17.818], [6.474, 8.563, 26.639], [2.946, 9.637, 23.094], [4.723, 8.519, 24.683], [6.469, 0.874, 26.688], [1.253, 8.269, 22.646], [2.95, 5.749, 14.326], [8.701, 2.644, 19.307], [4.623, 4.646, 21.177], [0.116, 8.219, 12.069], [5.25, 8.238, 15.926], [3.832, 7.265, 15.269], [7.704, 2.896, 17.919], [1.363, 4.644, 17.012], [7.049, 0.983, 16.201], [0.448, 5.606, 11.777], [1.027, 7.49, 18.931], [10.06, 5.987, 16.06], [6.325, 1.857, 22.746], [2.668, 5.619, 19.228], [9.745, 4.367, 15.199], [4.487, 9.475, 17.023], [6.641, 7.048, 15.768], [4.952, 2.146, 18.014], [1.294, 10.205, 17.055], [8.125, 1.558, 13.334], [5.873, 2.498, 16.348], [6.583, 4.44, 22.806], [4.615, 9.768, 21.219], [1.219, 6.955, 20.968], [5.996, 9.393, 14.76], [10.496, 2.718, 12.571], [3.081, 7.127, 22.657], [7.71, 0.131, 14.612], [8.742, 5.743, 17.275], [1.265, 4.309, 21.009], [9.684, 0.69, 15.561], [1.457, 4.281, 18.708], [5.85, 4.44, 16.227], [0.86, 0.157, 15.478], [6.693, 5.8, 17.391], [8.78, 4.023, 20.738], [4.486, 1.947, 20.71], [2.901, 5.648, 21.307], [0.749, 7.157, 17.122], [10.255, 4.518, 13.268], [2.104, 1.38, 14.894], [8.269, 6.728, 21.072]]}, "structure_after_r2SCAN": {"cell_angstrom": [10.5, 10.5, 32.0], "elements": "O O O Si O O Si O O Si Si Si O O Si Si O Si O Si O Si Si Si O O Si O Si O O O Si Si O O Si O O Si O O Si O O O O O O O O O O Si O Si Si O O Si O O O O O O O O Si O O O O O O O Hf Hf Hf Hf Hf Hf O Hf O Hf O O O O Hf O Hf O O O Hf O O Hf O O O O O O Hf Hf O O O O Hf Hf O O O O O O O O O O Hf O O O O O Hf Hf Hf Hf O Hf O Hf O O O O O Hf Sn W O O W O O O O O W W O O O O O O O O Sn O O O O O O Sn O O O W O W Sn O O Sn O Sn O O", "tags": "100100001000001110111101111100100010100001000010111100110001100001110101211222212111111212221122221122111111212121212111212221212211222212121221111111111111111111111111111111111111111111", "positions_angstrom": [[5.459, 7.912, 12.11], [1.394, 6.51, 7.563], [8.62, 4.161, 5.306], [10.342, 6.62, 11.218], [8.257, 10.079, 8.846], [5.277, 7.773, 5.778], [3.845, 8.242, 6.346], [9.301, 0.424, 6.744], [6.897, 10.074, 11.041], [4.896, 7.31, 9.056], [1.675, 0.043, 8.932], [8.517, 4.153, 8.434], [9.757, 8.275, 7.477], [2.667, 0.768, 7.894], [7.608, 0.62, 9.981], [3.89, 1.083, 19.175], [4.757, 1.337, 14.798], [6.628, 7.547, 6.632], [4.535, 6.211, 10.131], [5.5, 9.289, 11.212], [4.113, 2.146, 10.121], [9.474, 1.126, 12.298], [4.367, 3.67, 6.349], [3.45, 2.037, 14.163], [8.838, 1.24, 10.827], [8.735, 6.613, 11.485], [7.901, 5.214, 11.409], [1.102, 5.245, 14.355], [2.022, 5.938, 6.181], [6.277, 7.185, 8.198], [4.457, 10.394, 11.744], [3.202, 4.806, 6.214], [3.911, 0.792, 6.884], [8.727, 9.536, 7.395], [6.616, 1.91, 9.589], [3.847, 7.892, 7.95], [10.396, 8.881, 13.176], [3.892, 2.138, 5.926], [4.679, 3.568, 7.938], [0.535, 7.675, 8.284], [0.061, 2.708, 6.475], [6.349, 5.445, 11.762], [7.195, 4.681, 5.976], [7.486, 8.92, 6.564], [1.434, 8.998, 8.528], [0.747, 5.16, 5.464], [10.405, -0.22, 12.394], [3.81, 9.864, 6.103], [0.116, 7.066, 9.707], [9.366, 6.472, 15.096], [1.067, 8.992, 14.39], [3.168, 1.88, 12.569], [7.202, 4.192, 7.514], [10.064, 4.243, 6.126], [8.426, 4.18, 12.516], [5.055, 6.376, 11.691], [5.148, 2.332, 8.866], [7.341, 6.294, 5.915], [0.371, 0.977, 8.73], [3.489, 1.071, 11.185], [2.256, 0.302, 10.436], [2.702, 7.331, 5.591], [9.688, 4.899, 7.577], [8.979, 2.593, 8.55], [5.714, 4.137, 5.498], [3.506, 3.587, 14.606], [3.805, 5.818, 12.513], [8.14, 4.716, 9.876], [9.943, 1.676, 7.599], [5.047, 8.755, 9.787], [5.21, 1.019, 7.88], [8.95, 8.681, 13.862], [9.852, 0.097, 26.738], [10.34, 2.459, 18.909], [9.649, 1.05, 22.558], [1.103, 2.49, 24.722], [2.855, 3.908, 25.203], [1.102, 1.245, 26.31], [8.108, 6.49, 26.313], [9.892, 4.927, 21.34], [6.355, 3.909, 25.202], [7.981, 2.256, 22.582], [8.146, 9.004, 21.285], [8.124, 7.453, 22.628], [7.426, 1.262, 20.757], [2.766, -0.341, 21.434], [9.927, 6.35, 22.844], [8.114, 7.739, 24.73], [1.11, 0.835, 21.093], [1.104, 5.018, 24.922], [9.855, 9.154, 25.216], [1.106, 7.74, 24.729], [1.063, 2.218, 22.598], [1.186, 8.852, 21.176], [9.858, 7.786, 26.692], [2.854, 7.788, 26.686], [8.104, 1.243, 26.308], [2.852, 2.54, 26.678], [2.644, 2.165, 18.996], [6.224, 5.104, 21.11], [9.853, 2.539, 26.683], [4.603, -0.23, 24.919], [9.943, 8.859, 23.074], [9.283, 0.185, 19.414], [6.328, 6.391, 22.808], [4.8, 6.531, 20.707], [4.659, 7.531, 22.638], [4.592, 8.264, 19.084], [4.606, 5.022, 24.914], [6.574, 4.596, 19.276], [6.352, 2.539, 26.674], [2.767, 3.636, 23.063], [2.852, 9.156, 25.212], [6.365, -0.455, 21.27], [2.859, 5.345, 26.731], [0.034, 4.958, 19.243], [8.106, -0.234, 24.923], [9.862, 3.625, 23.022], [2.915, 1.138, 22.832], [10.246, 7.812, 19.244], [2.854, 0.1, 26.734], [6.144, 9.391, 19.427], [1.102, -0.232, 24.925], [4.601, 2.496, 24.719], [6.353, 9.157, 25.211], [3.262, -0.406, 19.324], [6.356, 5.346, 26.73], [2.571, 7.538, 19.03], [8.11, 2.49, 24.721], [8.106, 5.019, 24.919], [10.001, -0.522, 21.272], [4.597, 2.329, 22.578], [4.602, 1.245, 26.304], [4.607, 6.492, 26.309], [9.854, 5.344, 26.735], [9.855, 3.905, 25.207], [6.34, 8.878, 23.057], [1.106, 6.491, 26.314], [5.547, 6.846, 17.843], [6.357, 7.788, 26.683], [2.818, 8.883, 23.119], [4.605, 7.744, 24.727], [6.351, 0.099, 26.732], [1.141, 7.51, 22.679], [3.021, 5.412, 14.196], [8.636, 1.862, 19.399], [4.516, 3.862, 21.205], [0.454, 7.71, 12.254], [5.37, 7.663, 15.967], [3.896, 6.866, 15.219], [7.631, 2.228, 18.051], [1.25, 3.779, 17.059], [7.198, 0.468, 16.234], [0.476, 5.177, 11.574], [1.004, 6.692, 18.926], [10.043, 5.256, 16.051], [6.223, 1.103, 22.832], [2.562, 4.882, 19.254], [9.75, 3.76, 15.051], [4.546, 8.857, 17.084], [6.64, 6.346, 15.787], [4.912, 1.36, 18.028], [1.611, 9.918, 17.031], [8.239, 1.036, 13.364], [5.858, 1.836, 16.396], [6.476, 3.684, 22.844], [4.498, 9.0, 21.256], [1.145, 6.204, 21.001], [6.252, 8.812, 14.903], [10.587, 2.259, 12.612], [2.953, 6.352, 22.747], [7.933, -0.371, 14.681], [8.734, 5.011, 17.269], [1.195, 3.559, 21.058], [9.852, 0.294, 15.638], [1.379, 3.493, 18.764], [5.856, 3.759, 16.339], [1.073, -0.053, 15.508], [6.701, 5.141, 17.427], [8.675, 3.268, 20.789], [4.475, 1.176, 20.745], [2.826, 4.911, 21.338], [0.829, 6.338, 17.114], [10.289, 4.102, 13.103], [2.129, 1.324, 14.895], [8.158, 5.965, 21.13]]}, "run_times": ["melt and quench of 2 cells with the learned potential PET-MAD, 64 runs (186 atoms): 2,515 to 9,291 s each on 4 vCPUs (AMD EPYC, Intel Xeon).", "r²SCAN relaxation, 127 runs (186 atoms): 167 to 864 s each on 16 vCPUs (AMD EPYC, Intel Xeon).", "HSE06 single point, 4 runs (186 atoms): 613 to 890 s each on 16 vCPUs (AMD EPYC)."]}